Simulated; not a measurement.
{"formula": "Ba5Sr6", "space_group": "Immm", "property": "magnetic ground state among collinear orders", "method": {"name": "r²SCAN", "program": "dft", "known_error": "On metals with no moment on V to Ni or in an f shell in our tests, it told rightly whether a magnet has a net moment or is an antiferromagnet in 4 of 7, gave moments to 7 of 18 that have no magnetic order, and made weak magnets' moments several times too large. Its competing phases and elements may have used any of our builds. Put on one zero, their energies agreed within 0.13 meV per atom in nine of ten, but about one magnetic run in fifty ended in another state."}, "notes": ["The moments are spins alone, and a site's is that within a sphere whose radius is about 0.4 of its atom's shortest bond.", "A label such as Ba3 counts that element's sites, in the structure's order.", "The polarisation is averaged over about 0.1 eV."], "caution": "Some of these results are doubtful; see the notes after them.", "values": {"magnetic_order": "ferrimagnetic", "kind_of_order_is_decided_in_this_method": false, "net_moment_μB_per_formula_unit": 0.16, "magnetisation_T": 0.003, "site_moments_μB": {"Ba3": -0.08, "Sr1": 0.08}, "spin_polarisation_at_fermi_level_percent": 12, "list_of_orders": [{"order": "weak moments", "energy_meV_per_magnetic_atom": 0}, {"order": "spins opposed in none of the Ba1–Ba1 pairs at 6.96 Å and all at 11.32 Å (0.3 μB on Ba)", "energy_meV_per_magnetic_atom": 46}, {"order": "spins opposed in all of the Ba1–Ba1 pairs at 6.96 Å and half at 11.32 Å (0.2 μB on Ba)", "energy_meV_per_magnetic_atom": 52}, {"order": "no moments", "energy_meV_per_magnetic_atom": 101}]}, "structure": {"cell": {"a": 6.96, "b": 10.643, "c": 18.72}, "sites": [["Ba", "2a", 0, 0, 0], ["Ba", "4i", 0, 0, 0.2885], ["Ba", "4j", 0.5, 0, 0.1494], ["Sr", "4h", 0, 0.1896, 0.5], ["Sr", "8l", 0, 0.3079, 0.1302]], "relaxed_in": "r²SCAN", "starting_structure": "a calculated one from the Alexandria database"}, "ground_state": {"method": "r²SCAN", "program": "dft", "energy_above_hull_meV_per_atom": 71}, "notes_on_the_results": {"notes": ["A rougher run with slight opposed spins ended close enough in energy to parallel spins that those may not be the lowest, so the kind of order isn't decided.", "By their coarse meshes of k-points, the list's energies can be several meV off.", "Spins are parallel out to 4.03 Å, and opposed in all of the Ba3–Sr1 pairs at 4.33 Å and in none of the Ba3–Ba3 pairs at 5.60 Å. DFT often gives a metal weak moments that the real one lacks, so this one's may not be real.", "This is the lowest state found from seven collinear starts. The list's distances and energies, per magnetic atom, are from rougher runs with fewer k-points, on the structure relaxed from parallel spins. With the two compared states relaxed and with the full k-points, the best other state whose large spins aren't parallel (spins opposed in none of the pairs at 6.96 Å and all at 11.32 Å) lies 36 meV per magnetic atom higher. One rougher run, whose opposed spins are slight within the atomic spheres, ended 9.2 meV per magnetic atom above parallel spins, and isn't counted among the other states. So parallel spins may lead by less or not at all. The atoms that count as magnetic here are 2/5 of the Ba and 1/3 of the Sr."]}}